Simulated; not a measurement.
{"formula": "Ba3AgBiO6", "space_group": "R-3c", "property": "dielectric response", "method": {"name": "r²SCAN perturbation theory, at 0 K", "program": "dft", "known_error": "In our tests of r²SCAN on salts of Pb or Bi, without spin–orbit coupling, the static permittivity was typically 17% from the measured one and up to 68% (12 crystals), and no electronic permittivity under 10 was compared with a measurement."}, "notes": ["The indices and the reflectance, at normal incidence, hold well below the gap and above the vibrations, and the polarisability is by Clausius and Mossotti's relation. A single permittivity is a mean over directions, and the single index and the reflectance follow from the mean electronic permittivity. The principal indices are listed lowest first, and the birefringence is their spread.", "Tensors have x along a and y in the plane of a and b, and a Born tensor is that of the atom at its site's listed position, with a row for each direction of the field.", "The listed frequencies are harmonic, at Γ and transverse, with each degenerate set given once. Stability away from Γ wasn't calculated.", "The remaining notes are on the crystal's structure and ground state.", "r²SCAN puts Cu's and Ag's filled d levels too high, so such a compound's gap is typically 0.8 to 1.5 eV too narrow, and can close."], "values": {"static_permittivity": 16.5, "electronic_permittivity": 4.33, "ionic_permittivity": 12.2, "refractive_index": 2.08, "principal_refractive_indices": [2.046, 2.046, 2.145], "birefringence": 0.099, "reflectance_below_the_gap": 0.123, "electronic_polarisability_Å3_per_formula_unit": 24.2, "static_permittivity_tensor": [[17.2, 0, 0], [0, 17.2, 0], [0, 0, 15.3]], "electronic_permittivity_tensor": [[4.19, 0, 0], [0, 4.19, 0], [0, 0, 4.6]], "born_charges_e": [{"site": "Ag", "mean": 1.15, "tensor": [[0.67, 0, 0], [0, 0.67, 0], [0, 0, 2.1]]}, {"site": "Ba", "mean": 2.78, "tensor": [[2.79, 0, 0], [0, 2.94, 0.41], [0, 0.36, 2.61]]}, {"site": "Bi", "mean": 4.39, "tensor": [[4.18, 0.06, 0], [-0.06, 4.18, 0], [0, 0, 4.8]]}, {"site": "O", "mean": -2.31, "tensor": [[-2.02, 0.3, -0.13], [0.2, -2.46, 0.27], [-0.18, 0.37, -2.46]]}], "infrared_active_frequencies_cm-1": [45, 73, 73, 97, 104, 126, 146, 164, 198, 209, 245, 263, 270, 326, 455, 457, 482], "permittivity_that_each_adds": [0.7, 0.3, 0.26, 0.33, 0.12, 1.96, 2.35, 0.94, 0.02, 0.0, 0.54, 1.87, 1.69, 0.41, 0.06, 0.31, 0.34], "other_optical_frequencies_cm-1": [42, 82, 87, 92, 93, 112, 121, 125, 138, 141, 147, 148, 169, 180, 242, 302, 305, 325, 358, 368, 443, 479, 485, 544, 549], "highest_polar_longitudinal_frequency_cm-1": 538}, "structure": {"cell": {"a": 10.37, "c": 12.42}, "sites": [["Ag", "6a", 0, 0, 0.25], ["Ba", "18e", 0.348, 0, 0.25], ["Bi", "6b", 0, 0, 0], ["O", "36f", 0.02, 0.1765, 0.4009]], "relaxed_in": "r²SCAN", "starting_structure": "a guess, made by putting other elements into another crystal's structure, and relaxing or resizing it with learned potentials"}, "ground_state": {"method": "r²SCAN", "program": "dft", "energy_above_hull_meV_per_atom": 0, "magnetic_order": "none"}, "notes_on_the_results": {"notes": ["Of the 12.2 that the ions add to the mean permittivity, 2.35 comes from the vibration at 146 cm⁻¹ (kinetic energy 66% Ba, 18% O and 16% Bi), 1.96 from that at 126 cm⁻¹ (47% Bi, 36% Ba and 16% O) and 1.87 from that at 263 cm⁻¹ (82% O and 16% Bi). The lowest vibration that adds 0.1 or more is at 45 cm⁻¹ (79% Ag and 11% Bi), and adds 0.70. The polar vibrations' mean frequency, weighted by what each adds and taken over inverse squares, is 122 cm⁻¹.", "The lowest optical vibration's kinetic energy is 94% Ag, and the highest one's 100% O.", "The structure's symmetry forbids piezoelectricity."]}, "run_times": {"this_property": ["r²SCAN DFPT Γ-point phonons, permittivity and Born charges with their ground state (22 atoms, 54 k-points, further k-points of its own for the field's response): 42 s on 16 vCPUs (AMD EPYC)."]}}